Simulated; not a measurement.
{"formula": "YMnAl", "space_group": "Imma", "property": "optical response and colour of a metal", "method": {"name": "r²SCAN", "program": "dft", "known_error": "In our tests on 21 metals, its reflectance near 633 nm missed the measured one by 4 percentage points in the median, but by 19 to 28 in copper, TiN and AuAl₂, and in an earlier test by 38 in VN."}, "notes": ["The spectrum is that of independent particles, without local fields or spin–orbit coupling. The free electrons' damping isn't calculated, but taken as 0.1 eV. The transitions between bands are smeared by 0.1 eV, and their lifetimes, which would smooth peaks and dips, are left out.", "A reflectance is a flat surface's at normal incidence, and the colour is that of its mirror reflection in daylight. They and ε are means over polarisations. The film is free-standing and has that mean ε, and the sunlight is AM1.5G. The sphere is far smaller than the wavelength, and a value for a range is a mean over photon energy.", "These are the figures of the magnetic order that is given, and can change much with that order. The plasma energy and colour can be far off if the moments are false.", "The lowest plasmon is taken as the first energy at which ε₁ rises through zero with an ε₂ under 2, or under 5 if that zero is sharp. The strongest peak of energy loss can lie far higher. Over 8 eV ε₁ often grazes zero, so the plasmon can be many eV wide, and another zero could have counted. Its energy hasn't been tested against measurement.", "The remaining notes are on the crystal's structure and ground state.", "r²SCAN can give a metal moments that are too large, or that the real one lacks, and can choose the wrong order.", "r²SCAN's large moments on Mn made several metals' volumes over 5% too large in our tests."], "structure": {"cell": {"a": 5.469, "b": 5.651, "c": 7.823}, "sites": [["Y", "4e", 0, 0.25, 0.6238], ["Mn", "4c", 0.25, 0.25, 0.25], ["Al", "4a", 0, 0, 0]], "relaxed_in": "r²SCAN", "starting_structure": "a calculated one from the Materials Project"}, "values": {"unscreened_plasma_energy_of_free_electrons_eV": 3.68, "least_unscreened_plasma_energy_over_polarisations_eV": 3.43, "polarisation_of_plasmon_and_onset": "along c", "lowest_plasmon_eV": 14.22, "interband_onset_eV": null, "reflectance_percent": {"450 nm": 47, "550 nm": 50, "633 nm": 56, "650 nm": 56}, "permittivity_at_633_nm": {"ε1": -3.9, "ε2": 16}, "interband_ε2": {"0.5 eV": 50, "0.75 eV": 35, "1 eV": 31, "1.25 eV": 26, "1.5 eV": 24, "2 eV": 16, "3 eV": 11, "5 eV": 8.0}, "plasmonic_quality_−ε1/ε2_at_633_nm": 0.24, "colour_CIELAB": {"L*": 77, "a*": 4, "b*": 4, "C*": 6}, "sunlight_absorbed_by_an_opaque_piece_percent": 43, "daylight_through_a_10_nm_film_percent": 32, "width_of_hyperbolic_range_eV": 0.0, "absorption_of_a_small_sphere_in_water_um2_per_um3": {"400 to 700 nm": 20, "700 to 1350 nm": 5.7}, "mean_interband_ε2_from_800_to_2500_nm": 32}, "ground_state": {"method": "r²SCAN", "program": "dft", "energy_above_hull_meV_per_atom": 0, "magnetic_order": "antiferromagnetic"}, "notes_on_the_results": {"notes": ["The free electrons' plasma energy is 3.68 eV (3.4 along a, 3.7 along b and 3.9 along c). The plasmon is given for light polarised along c, where the crystal conducts best. That polarisation's ε₁ first rises through zero at 3.86 eV, but with an ε₂ of 6.7 that is too damped to count as a plasmon. The lowest zero that is sharp, or has little loss, is the plasmon at 14.22 eV.", "Up to 8 eV, the mean ε₂ of the transitions between bands has a local peak of 9.1 at 5.5 eV. For light polarised along c, the ε₂ of the transitions between bands is already over 1 at 0.3 eV, the lowest energy that is looked at, so no onset is given. A clear window, in which it stays under 1 just above the plasmon, is looked for only where the plasmon lies under 5 eV.", "The absorption of a small sphere of it in water has no strong, clear peak between 0.5 and 5 eV, but rises to 49 μm² per μm³ by 5 eV. The sphere's plasmon needs ε₁ near −3.5 and a small ε₂.", "From 3.83 eV to 4.72 eV, ε₁ is negative for one polarisation and positive for another, and that is the widest of several such stretches. But to count as hyperbolic it has to be larger in size than ε₂ in both, and no such range is 0.05 eV wide. Within that stretch it comes nearest at 3.98 eV, where ε is −0.58 + 7.4i along a, 0.37 + 8.1i along b and 0.55 + 7.0i along c."]}, "run_times": {"this_property": ["r²SCAN single point with independent-particle optics (6 atoms, 9×9×9 k-mesh, 87 bands, k·p interpolation between the k-points, spin-polarised): 50 s on 16 vCPUs (AMD EPYC)."]}}